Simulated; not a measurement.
{"material": "amorphous Si₇₅Ba₂₅ oxynitride with 53% N", "family": "silicate glasses and oxynitrides", "design": {"base": "Si", "second": "Ba", "second_percent": 25, "third": null, "third_percent": 0, "fourth": null, "fourth_percent": 0, "nitrogen": 53}, "nominal_atomic_percent": {"Ba": 10.49, "N": 30.76, "O": 27.28, "Si": 31.47}, "method": "One cell of this glass, which learned potentials quenched from the melt and DFT then relaxed. One cell's values scatter about the glass's. Springs kept the hot anions from pairing. So fast a quench leaves more disorder than a real glass has, and the composition may really crystallise or unmix. VASP then calculated the cells in r²SCAN+rVV10 at one k-point, without spin. A cell counts as relaxed if no force is over 0.15 eV/Å. A learned potential proposes how the ions follow a strain or a field, and directions in which it slides are pinned. That can leave one cell's modulus a fifth too high. The moduli are Voigt's averages, an upper bound. Neighbours are counted within 1.32 times the cation's usual distance to its three nearest anions, and their means are over the cations. The mean bond length averages each kind of bond's median. The formation energy is from the elements' crystals and molecules, whose runs had their own cutoff and k-meshes, with no correction. The electrons' responses are plain r²SCAN's. The spectrum is of independent electrons on a finer mesh, with the empty bands raised by HSE06's shift. Tauc's line is fitted where α is 30,000 to 200,000 per cm, and no gap is given where it ends well below the cells' lowest transitions. The index is at 633 nm, from ε∞ in a finite field, with that spectrum's dispersion.", "check_against_measurements": {"summary": "Against measurements on dense films and bulk glasses of oxides and oxynitrides, this method's mean error, and its root-mean-square error in a change, were: density 1% low and 5% (45 cases); Young's modulus 18% low and 21% (29 cases); index 1% high and 3% (34 cases); dielectric constant κ 3% low and 37% (76 cases); Tauc gap 13% low and 23% (31 cases, and 1 with no value). Over amorphous materials of all sorts, they were 1% high and 2% for 50 bond lengths, and 1% high and 13% for 53 coordination numbers. No formation energy or thermal conductivity was compared.", "properties": {"density": {"bar": "met", "least_change_taken_as_resolved": "12%"}, "Young's modulus": {"bar": "missed, with an error in a change of 21% (23% among films), against a bar of 11% and 64% for predicting no change", "least_change_taken_as_resolved": "26%"}, "refractive index": {"bar": "missed, with an error in a change of 4.1% among films, against a bar of 3.5% and 19% for predicting no change", "least_change_taken_as_resolved": "7%"}, "dielectric constant κ": {"bar": "missed, with an error in a change of 37% (45% among films), against a bar of 15% and 90% for predicting no change", "least_change_taken_as_resolved": "57%"}, "Tauc gap": {"bar": "missed, with an error in a change of 23%, against a bar of 9% and 39% for predicting no change", "least_change_taken_as_resolved": "26%"}, "mean bond length": {"bar": "missed, with an error in a change of 2.7% among films, against a bar of 2% and 22% for predicting no change", "least_change_taken_as_resolved": "4%"}, "mean coordination number": {"bar": "missed, with an error in a change of 13% (15% among films), against a bar of 10% and 69% for predicting no change", "least_change_taken_as_resolved": "17%"}}}, "atoms_in_the_cell": {"Ba": 10, "N": 30, "O": 27, "Si": 31}, "density_g_per_cm3": 3.694, "youngs_modulus_gpa": 102.197, "mean_coordination": 4.976, "mean_bond_length_angstrom": 2.165, "formation_energy_ev_per_atom": -2.05, "static_dielectric_constant": 10.509, "refractive_index": 1.844, "tauc_gap_ev": 4.428, "bulk_modulus_gpa": 76.247, "shear_modulus_gpa": 40.027, "electronic_dielectric_constant": 3.308, "hse06_gap_between_levels_at_gamma_ev": 3.787, "failures": [], "structure_from_the_learned_potential": {"cubic_cell_side_angstrom": 11.184, "positions_angstrom": {"Ba": [[1.627, 1.371, 0.677], [2.015, 7.449, 4.655], [5.617, 8.855, 4.317], [9.19, 2.772, 5.042], [6.241, 3.658, 10.799], [9.121, 0.06, 9.795], [8.491, 6.429, 2.016], [1.148, 4.572, 8.923], [5.34, 2.312, 7.236], [4.081, 8.435, 8.125]], "N": [[0.097, 0.901, 3.858], [7.793, 0.221, 6.959], [7.669, 6.54, 7.823], [7.066, 2.662, 2.132], [4.282, 1.871, 2.374], [0.484, 8.572, 9.32], [5.215, 0.021, 5.966], [2.415, 8.401, 0.112], [3.803, 1.759, 9.418], [0.588, 4.947, 5.128], [5.182, 0.22, 0.221], [0.836, 3.848, 0.863], [4.238, 5.995, 3.987], [10.028, 4.326, 2.863], [0.911, 2.392, 6.14], [3.05, 10.592, 1.914], [3.165, 5.831, 0.965], [0.973, 1.679, 8.917], [9.709, 2.116, 1.043], [9.18, 9.131, 7.661], [6.353, 8.89, 6.909], [5.596, 10.747, 8.748], [2.706, 10.645, 9.725], [3.226, 4.374, 6.171], [4.955, 3.217, 4.365], [8.675, 4.499, 9.636], [2.927, 0.812, 4.727], [10.2, 8.024, 0.74], [7.332, 6.544, 10.728], [9.862, 6.919, 9.324]], "O": [[5.824, 10.666, 2.434], [10.29, 6.761, 4.086], [1.149, 8.835, 2.425], [7.709, 2.072, 9.251], [10.724, 7.197, 6.737], [4.789, 7.552, 10.608], [8.358, 7.784, 5.538], [5.19, 4.529, 1.977], [7.616, 3.758, 7.258], [7.856, 0.245, 0.889], [8.743, 5.351, 5.683], [2.122, 2.937, 4.007], [8.673, 0.844, 3.31], [0.736, 6.182, 11.017], [3.236, 9.364, 5.729], [6.786, 9.042, 0.483], [10.52, 0.314, 7.157], [0.486, 10.225, 0.249], [5.797, 6.94, 1.731], [1.026, 5.942, 2.587], [5.932, 5.229, 5.999], [9.973, 2.791, 7.806], [9.573, 10.283, 5.066], [3.633, 7.941, 2.528], [10.032, 10.025, 2.468], [2.721, 0.323, 7.229], [2.905, 6.358, 9.386]], "Si": [[9.194, 10.618, 6.636], [4.539, 0.241, 9.82], [4.394, 6.102, 2.299], [3.664, 2.13, 3.947], [4.432, 0.252, 1.801], [9.627, 6.76, 5.571], [1.77, 3.859, 5.517], [3.577, 10.942, 5.933], [8.564, 3.249, 8.595], [0.067, 1.742, 7.526], [7.781, 8.14, 7.097], [5.567, 3.1, 2.688], [8.334, 6.117, 9.447], [9.982, 11.082, 3.694], [6.197, 7.517, 0.212], [1.33, 1.46, 4.73], [2.467, 0.907, 8.746], [10.916, 7.417, 10.564], [1.483, 5.389, 1.115], [1.582, 9.523, 10.311], [10.535, 3.444, 1.532], [10.424, 8.062, 8.184], [3.244, 6.957, 10.826], [6.487, 10.564, 0.92], [6.286, 10.597, 7.175], [11.12, 5.326, 3.661], [8.311, 1.573, 1.849], [11.039, 9.23, 1.494], [7.399, 5.284, 6.7], [2.678, 8.993, 1.746], [4.519, 4.784, 5.107]]}}, "structure_relaxed_by_dft": {"cubic_cell_side_angstrom": 11.165, "positions_angstrom": {"Ba": [[1.646, 1.383, 0.704], [1.956, 7.471, 4.677], [5.577, 8.795, 4.319], [9.182, 2.759, 5.05], [6.206, 3.664, 10.77], [9.084, 0.035, 9.771], [8.446, 6.456, 2.069], [0.862, 4.6, 8.967], [5.283, 2.34, 7.239], [4.093, 8.435, 8.123]], "N": [[0.097, 0.923, 3.811], [7.821, 0.252, 6.937], [7.656, 6.525, 7.825], [7.054, 2.675, 2.083], [4.287, 1.849, 2.365], [0.492, 8.585, 9.299], [5.234, 0.046, 5.938], [2.443, 8.401, 0.094], [3.824, 1.783, 9.453], [0.545, 4.916, 5.143], [5.17, 0.173, 0.229], [0.802, 3.85, 0.836], [4.258, 6.014, 3.996], [9.979, 4.337, 2.836], [0.903, 2.37, 6.125], [3.046, 10.56, 1.953], [3.146, 5.812, 0.952], [0.978, 1.692, 8.921], [9.694, 2.088, 1.033], [9.169, 9.113, 7.635], [6.356, 8.898, 6.903], [5.626, 10.779, 8.722], [2.727, 10.648, 9.696], [3.223, 4.339, 6.142], [4.952, 3.216, 4.348], [8.798, 4.487, 9.582], [2.925, 0.806, 4.71], [10.131, 8.062, 0.719], [7.343, 6.461, 10.732], [9.857, 6.924, 9.303]], "O": [[5.833, 10.598, 2.433], [10.284, 6.753, 4.07], [1.132, 8.799, 2.401], [7.679, 2.074, 9.277], [10.721, 7.19, 6.717], [4.79, 7.46, 10.544], [8.338, 7.755, 5.52], [5.165, 4.531, 1.972], [7.59, 3.745, 7.274], [7.846, 0.218, 0.891], [8.732, 5.33, 5.682], [2.116, 2.933, 3.992], [8.641, 0.851, 3.31], [0.698, 6.211, 11.054], [3.219, 9.369, 5.764], [6.789, 8.996, 0.425], [10.564, 0.259, 7.143], [0.507, 10.226, 0.249], [5.776, 6.948, 1.721], [1.061, 5.896, 2.621], [5.927, 5.206, 5.994], [9.934, 2.713, 7.781], [9.597, 10.259, 5.049], [3.601, 7.894, 2.524], [10.004, 10.028, 2.455], [2.782, 0.419, 7.226], [2.816, 6.348, 9.343]], "Si": [[9.207, 10.593, 6.619], [4.554, 0.253, 9.806], [4.364, 6.113, 2.299], [3.665, 2.125, 3.937], [4.44, 0.221, 1.815], [9.619, 6.739, 5.554], [1.752, 3.844, 5.516], [3.592, 10.95, 5.925], [8.553, 3.216, 8.582], [0.09, 1.707, 7.517], [7.773, 8.124, 7.084], [5.558, 3.096, 2.673], [8.353, 6.086, 9.432], [9.963, 11.079, 3.678], [6.19, 7.462, 0.185], [1.328, 1.451, 4.71], [2.485, 0.95, 8.756], [10.886, 7.447, 10.552], [1.475, 5.377, 1.121], [1.603, 9.526, 10.282], [10.491, 3.439, 1.516], [10.423, 8.061, 8.162], [3.216, 6.922, 10.78], [6.483, 10.508, 0.907], [6.308, 10.611, 7.148], [11.094, 5.294, 3.657], [8.287, 1.563, 1.837], [11.007, 9.235, 1.478], [7.389, 5.271, 6.701], [2.671, 8.966, 1.736], [4.512, 4.777, 5.092]]}}, "run_times": ["melt and quench on the learned potential PET-MAD-S 1.6 (with VASP's single points, to correct its pressure), 6 runs (97 to 102 atoms): 7,676 to 8,252 s each on 4 vCPUs (AMD EPYC).", "r²SCAN+rVV10 relaxation in VASP, 6 runs (97 to 102 atoms): 496 to 1,574 s each on 16 vCPUs (AMD EPYC, Intel Xeon).", "r²SCAN response to a field in VASP, 4 runs (98 to 102 atoms): 868 to 1,337 s each on 16 vCPUs (AMD EPYC, Intel Xeon).", "r²SCAN+rVV10 force constants in VASP, 4 runs (98 to 102 atoms): 473 to 719 s each on 16 vCPUs (AMD EPYC, Intel Xeon).", "r²SCAN+rVV10 elastic constants in VASP, 6 runs (97 to 102 atoms): 688 to 1,745 s each on 16 vCPUs (AMD EPYC, Intel Xeon).", "HSE06 levels in VASP, 4 runs (98 to 102 atoms): 181 to 279 s each on 16 vCPUs (AMD EPYC, Intel Xeon).", "r²SCAN optical spectrum in VASP, 4 runs (98 to 102 atoms): 678 to 1,194 s each on 16 vCPUs (AMD EPYC, Intel Xeon)."]}